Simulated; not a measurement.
{"formula": "YCuOSe", "space_group": "P4/nmm", "property": "band gap's change with temperature", "method": {"name": "the non-adiabatic theory of Allen, Heine and Cardona, with r²SCAN's electrons and harmonic phonons from displaced atoms in a supercell, and a learned potential's thermal expansion", "program": "VASP 6.6.1, with our DFT code for the Born charges, the electronic permittivity and the expansion's effect on the gap; UPET 0.3.1 for the learned potentials; phonopy 4.13.0 to test the phonons; and our own scripts for the force constants, the longest polar waves, Fröhlich's estimate and the expansion", "known_error": "In our tests on tetrahedral group IV, III–V and II–VI semiconductors, 12 slopes near 300 K were typically 12% off measurement, mostly too gentle, and 15 zero-point shifts 40% off (most against the values in Miglio et al., arXiv:2011.12765), mostly too large in size, but other crystals may err far more: in LiH the method missed nearly all of the gap's measured fall from 0 to 300 K."}, "notes": ["Each shift, and each change of the cell, is from the static crystal, whose atoms are at rest. A band edge's shift is positive upward in energy. The edges' wave vectors are the ground state's, and a real or warm crystal may order its valleys otherwise. Excitons, spin–orbit coupling and the phonons' anharmonicity are left out.", "The thermal expansion is by the quasi-harmonic approximation to first order, in the learned potential PET-OMAD, on a structure that the potential relaxed and DFT didn't. Its strains are put on the cell that is given, and DFT gives their effect on the gap.", "Such potentials' expansions are typically 10 to 20% off measurement, and sometimes far more, and they often err on which axis expands more.", "The phonons were calculated in one supercell, of 128 atoms and with one wave vector for its electrons, and interpolated to a mesh of 20×20×10, with a correction for longer polar waves.", "A broadening of the levels by 20 meV leaves the polar phonons' part of the slope unsure by about 20%, and usually too steep.", "The real gap of some compounds of Cu widens with warming. If this is such a crystal, even the slope's sign may be wrong. After our tests, and with our DFT code, this method gave PbTe +0.03 meV/K in all and −0.08 at a fixed lattice, against a measured +0.3 to +0.5 (quoted in arXiv:1809.02643).", "Fröhlich's binding, αħω, is what the field of the polar phonons alone would give a carrier at its band edge, and is only for comparison. Its mass is the square of the mean of √m over directions and over the edge's bands, a polar phonon's energy from the edge.", "The gap at 300 K is the ground state's gap plus the shift, so it has that gap's error.", "The remaining notes are on the crystal's structure and ground state.", "r²SCAN puts Cu's and Ag's filled d levels too high, so such a compound's gap is typically 0.6 to 1.1 eV too narrow, and can close."], "caution": "Some of these results are doubtful; see the notes after them.", "values": {"slope_at_300_K_meV_per_K": -0.39, "zero_point_shift_meV": -146, "shift_at_300_K_meV": -212, "change_from_0_to_300_K_meV": -66, "band_gap_at_300_K_in_r²SCAN_eV": 1.55, "by_vibrations_at_a_fixed_lattice": {"slope_at_300_K_meV_per_K": -0.09, "zero_point_shift_meV": -111, "shift_at_300_K_meV": -111}, "by_thermal_expansion": {"slope_at_300_K_meV_per_K": -0.29, "zero_point_shift_meV": -35, "shift_at_300_K_meV": -101}, "valence_edge_at_a_fixed_lattice": {"at": "Γ", "slope_at_300_K_meV_per_K": 0.09, "zero_point_shift_meV": 67, "shift_at_300_K_meV": 76}, "conduction_edge_at_a_fixed_lattice": {"at": "Γ", "slope_at_300_K_meV_per_K": 0.0, "zero_point_shift_meV": -44, "shift_at_300_K_meV": -35}, "frohlich_coupling": {"hole": 1.9, "electron": 0.97}, "frohlich_binding_meV": {"hole": 68, "electron": 35}, "frohlich_mass_m_e": {"hole": 1.1, "electron": 0.28}, "mean_electronic_permittivity": 7.0, "mean_static_permittivity": 18.8, "mean_polar_phonon_meV": 36, "mean_phonon_meV": 26, "rms_displacement_along_one_axis_pm": {"O": {"0 K": 5.3, "300 K": 7.9}, "Cu": {"0 K": 5.8, "300 K": 14.2}, "Se": {"0 K": 4.3, "300 K": 9.6}, "Y": {"0 K": 3.7, "300 K": 7.6}}, "volume_change_in_a_learned_potential_percent": {"0 K": 0.66, "300 K": 1.96}, "axes_change_at_300_K_in_a_learned_potential_percent": {"a": 0.57, "c": 0.81}}, "measured": ["Measured: optical gap 2.58 eV (polycrystal, bulk sample).", "Measured: optical gap 2.58 eV (tetragonal, powder, direct, diffuse reflection).", "Measured: optical gap 2.58 eV (polycrystal, bulk)."], "structure": {"origin_choice": 2, "cell": {"a": 3.872, "c": 8.737}, "sites": [["Y", "2c", 0.25, 0.25, 0.3723], ["Cu", "2a", 0.75, 0.25, 0], ["O", "2b", 0.75, 0.25, 0.5], ["Se", "2c", 0.25, 0.25, 0.8185]], "relaxed_in": "r²SCAN", "starting_structure": "a calculated one from the Materials Cloud three-dimensional crystals database, as copied in the data set Massive Atomic Diversity"}, "ground_state": {"method": "r²SCAN", "program": "our DFT code", "energy_above_hull_meV_per_atom": 13, "band_gap_eV": 1.77, "magnetic_order": "none"}, "notes_on_the_results": {"notes": ["A second learned potential, PET-MAD, gives its own expansion, likewise of a structure that it relaxed, which moves the gap by −30 meV at 0 K and −78 meV at 300 K, with a slope of −0.216 meV/K.", "Halving that mesh moves the shifts at 0 and 300 K by 23 and 13 meV, and the slope by 0.07 meV/K, so they are rough.", "In VASP's runs for the vibrations, the gap between the wave vectors of the ground state's edges is 1.77 eV before any shift."]}, "run_times": {"this_property": ["Our DFT code, r²SCAN single point, 8 runs (8 atoms): from 9 s (100 k-points) to 16 s (294 k-points) on 4 vCPUs (Intel Xeon), summing to 1.9 min.", "Our DFT code, r²SCAN DFPT permittivity and Born charges with their ground state (8 atoms, 100 k-points, further k-points of its own for the field's response): 45 s on 4 vCPUs (AMD EPYC).", "The learned potential PET-OMAD, relaxation, and quasi-harmonic phonons in supercells (8-atom unit cell): 92 s on 4 vCPUs (Intel Xeon).", "Our DFT code, r²SCAN single point with band energies, 7 runs (8 atoms, bands at 24 k-points): from 9 s (64 k-points) to 13 s (72 k-points) on 4 vCPUs (Intel Xeon), summing to 71 s.", "The learned potential PET-MAD, relaxation, and quasi-harmonic phonons in supercells (8-atom unit cell): 1.9 min on 4 vCPUs (Intel Xeon)."]}}